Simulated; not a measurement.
{"formula": "RbLi6BiO6", "space_group": "R-3m", "property": "effective masses", "method": {"name": "r²SCAN without spin–orbit coupling or phonons, as the bare bands' conductivity masses, averaged over each edge's carriers at 300 K", "program": "The DFT code and BoltzTraP2 26.3.1", "known_error": "In our tests against HSE06 with spin–orbit coupling, r²SCAN's mean masses were 8% off for the electrons of 12 semiconductors and 13% off for the holes of nine, which were mostly too light."}, "notes": ["A carrier's mass is the harmonic mean over directions.", "The distance to the next band is the least at one k-point, among the states within 0.1 eV of the edge.", "Spin–orbit coupling on its heavy atoms can change the masses markedly.", "Coordinates of k are in the reciprocal axes of the conventional cell.", "The remaining notes are on the crystal's structure and ground state.", "The gap in r²SCAN is typically 20 to 30% too narrow, by our tests."], "caution": "Some of these results are doubtful; see the notes after them.", "values": {"electron_mass_mₑ": 0.54, "electron_masses_by_direction_mₑ": {"in the ab plane": 0.5, "along c": 0.65}, "electron_density_of_states_mass_mₑ": 0.53, "effective_density_of_conduction_states_at_300_K_per_cm3": 9.6e+18, "conduction_bottom_at": "Γ", "distance_to_the_next_conduction_band_eV": 4.55, "hole_mass_mₑ": 1.7, "hole_masses_by_direction_mₑ": {"in the ab plane": 1.8, "along c": 1.6}, "hole_density_of_states_mass_mₑ": 4.3, "effective_density_of_valence_states_at_300_K_per_cm3": 2.3e+20, "valence_top_at": "Γ", "distance_to_the_next_valence_band_eV": 0.08}, "structure": {"cell": {"a": 8.448, "c": 7.331}, "sites": [["Rb", "3a", 0, 0, 0], ["Li", "18g", 0.3443, 0, 0.5], ["Bi", "3b", 0, 0, 0.5], ["O", "18h", 0.1235, 0.8765, 0.6545]], "relaxed_in": "r²SCAN", "starting_structure": "a calculated one, made by putting other elements into a structure from the Materials Project or the Crystallography Open Database and relaxing it with the learned potential PET-OMat"}, "ground_state": {"method": "r²SCAN", "program": "dft", "energy_above_hull_meV_per_atom": 0, "magnetic_order": "none"}, "notes_on_the_results": {"notes": ["HSE06 puts the valence top at zone-boundary point k = (0.5, 0.5, 0), so the holes' masses may differ from these."]}, "run_times": {"this_property": ["r²SCAN single point with band energies, 2 runs (14 atoms, 80 k-points): 10 s (bands at 47 k-points) and 10 s (bands at 10 k-points) on 4 vCPUs (Intel Xeon).", "r²SCAN single point with band energies, 4 runs (14 atoms, 80 k-points): from 8 s (bands at 254 k-points) to 17 s (bands at 320 k-points) on 16 vCPUs, summing to 42 s.", "BoltzTraP2, band interpolation and Boltzmann transport (14 atoms, 5 bands, 533 irreducible k-points): 25 s on 4 vCPUs (Intel Xeon).", "Together these used 14 vCPU-minutes."]}}